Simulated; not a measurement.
{"formula": "Au3InSn2", "space_group": "I4/mmm", "property": "Mössbauer parameters", "of": {"nucleus": "119Sn"}, "method": {"name": "r²SCAN", "program": "dft", "known_error": "In our tests its isomer shifts missed 27 measured ones by 0.12 mm/s on average, and its splittings were typically a quarter off, and too large for tin(II)."}, "notes": ["The parameters are for atoms at rest. Velocities are for the γ ray of 23.87 keV. The splitting has the sign of eQVzz, for the excited level's tabulated quadrupole moment Q of −132 mb (Stone, IAEA, INDC(NDS)-0833, 2021).", "The isomer shift is against CaSnO₃ or SnO₂, from the density at the nucleus by a straight line that is fitted to the measured shifts of 27 sites. How well it ranks similar crystals hasn't been tested.", "Spin–orbit coupling is left out, which can move the gradients at and beside Au, In and Sn. In our tests it moved some heavy elements' by next to nothing, and Bi's in Bi₂Se₃ by over half."], "structure": {"cell": {"a": 4.034, "c": 16.976}, "sites": [["Au", "2a", 0, 0, 0], ["Au", "4e", 0, 0, 0.3325], ["In", "2b", 0, 0, 0.5], ["Sn", "4e", 0, 0, 0.165]], "relaxed_in": "r²SCAN", "starting_structure": "a calculated one from the Alexandria database"}, "values": {"sites": {"Sn": {"isomer_shift_mm_per_s": 2.4, "quadrupole_splitting_mm_per_s": 0.11, "Vzz_1e21_V_per_m2": -1.36, "asymmetry": 0, "Vzz_axis": "along c (towards a neighbouring Au)"}}}, "ground_state": {"method": "r²SCAN", "program": "dft", "energy_above_hull_meV_per_atom": 57, "magnetic_order": "none"}, "notes_on_the_results": {"notes": ["At Sn, a coarser mesh of k-points changes the quadrupole splitting by 0.01 mm/s.", "By Löwdin's projections, Sn's valence shell holds 1.72 s and 2.54 p electrons, of which the p orbital along the axis of Vzz holds 0.85 electrons, and the two across it 0.84 each on average. These counts move charge from anions to cations, so they compare only between sites with like neighbours, and to about 0.03 electron. In our tests an imbalance of under 0.2 electron followed the gradient poorly. In a few test crystals an s electron was worth about +3.6 mm/s of shift, and a p electron −0.4."]}, "run_times": {"this_property": ["r²SCAN single point with electric field gradients (6 atoms, 3,087 k-points): 13 s on 16 vCPUs (AMD EPYC).", "r²SCAN single point with electric field gradients (6 atoms, 1,600 k-points): 21 s on 4 vCPUs (AMD EPYC).", "r²SCAN single point (6 atoms, 576 k-points): 14 s on 4 vCPUs (AMD EPYC).", "Together these used 5.8 vCPU-minutes."]}}